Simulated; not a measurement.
{"material": "amorphous Hf₀.₆Ga₀.₄O₁.₈ on monolayer WS₂", "family": "amorphous insulators on monolayer channels", "design": {"channel": "WS2", "host": "Hf", "guest": "Ga", "share": 0.4, "nitrogen": 0}, "what": "one cell of amorphous Hf₀.₆Ga₀.₄O₁.₈", "formula": "Ga16Hf24O72", "method": "Quenched from the melt with the learned potential PET-MAD, which also gave the vibrations, and relaxed with its cell in r²SCAN (our DFT code). The gap with vibrations is from one snapshot, so its difference from the gap at rest is noisy. A gap is at Γ. It passes over one filled level for every 20 anions, and up to as many empty ones that are spread over fewer than ten atoms. The optical permittivity is from r²SCAN in VASP.", "check_against_measurements": {"summary": "This method failed its check, against 20 barriers for holes by photoemission on MoS₂ and WS₂ of one or more layers. A change of insulator was 1.31 eV off (root mean square), where 0.5 was allowed and predicting no change gives 1.28. The values were 1.0 eV off, and the worst, one each of TiO₂ and ZnO, 2.5 eV. Three changes of channel on silica were 0.95 eV off, against 0.57. Six conduction edges by internal photoemission were from 0.4 eV too low to 1.4 eV too high. These figures are from before hydrogen was tethered to the anions in the melt. The channel's gap, which the barrier for electrons subtracts, is unchecked, as are the density, the permittivity and the bonds.", "properties": {}}, "caveats": ["By our own rule, a cell is partly crystallised if its cations' strongest Bragg peak is over half a perfect crystal's. Glassy ones have 0.15 to 0.4 of it, and some lie between.", "The hybrid's gaps of these glasses can miss those of real films by about 2 eV either way. Silica's is 9.9 eV against a measured 8.9 (Afanas'ev and Stesmans, 2000)."], "quench_ps": 14.4, "partly_crystallised": false, "density_g_cm3": 7.486, "optical_permittivity_zz": 3.816, "gap_ev": {"r2scan": 4.196, "hse06": 5.307, "dielectric_dependent_pbe0": 6.17, "dielectric_dependent_pbe0_with_vibrations": 5.925}, "cations": {"Ga": {"anions_around": 4.375, "median_bond_angstrom": 1.877}, "Hf": {"anions_around": 6.333, "median_bond_angstrom": 2.117}}, "largest_force_left_ev_angstrom": 0.029, "structure_from_learned_potential": {"lattice_angstrom": [[11.329, 0.0, 0.0], [0.0, 11.329, 0.0], [0.0, 0.0, 11.329]], "sites_fractional": [["O", 0.9681, 0.0507, 0.8118], ["O", 0.6606, 0.0496, 0.1913], ["O", 0.7542, 0.9442, 0.7852], ["Hf", 0.7473, 0.9018, 0.1853], ["Ga", 0.3665, 0.7071, 0.8085], ["O", 0.1519, 0.3879, 0.4319], ["O", 0.3911, 0.4561, 0.1711], ["Hf", 0.362, 0.9649, 0.9163], ["Ga", 0.4447, 0.4641, 0.795], ["O", 0.0446, 0.3385, 0.2437], ["Ga", 0.6557, 0.0467, 0.8557], ["O", 0.9158, 0.6252, 0.0627], ["O", 0.7873, 0.5108, 0.5904], ["Ga", 0.1609, 0.0643, 0.749], ["Ga", 0.104, 0.7195, 0.8765], ["Ga", 0.1728, 0.6239, 0.6131], ["Hf", 0.0176, 0.9904, 0.9825], ["O", 0.174, 0.6946, 0.0179], ["Hf", 0.4218, 0.672, 0.5268], ["O", 0.038, 0.8589, 0.1231], ["O", 0.7299, 0.1836, 0.9085], ["O", 0.2373, 0.2023, 0.2906], ["Hf", 0.3884, 0.8932, 0.258], ["Hf", 0.0639, 0.9637, 0.2675], ["O", 0.7336, 0.2379, 0.6503], ["O", 0.6749, 0.3329, 0.417], ["O", 0.5012, 0.1546, 0.5241], ["Ga", 0.8929, 0.0183, 0.445], ["O", 0.6285, 0.5192, 0.2358], ["O", 0.5655, 0.298, 0.204], ["O", 0.8866, 0.3547, 0.7685], ["O", 0.4173, 0.0727, 0.2698], ["O", 0.9327, 0.2938, 0.5271], ["O", 0.6439, 0.7025, 0.8568], ["O", 0.2249, 0.9132, 0.3127], ["Hf", 0.3527, 0.1598, 0.4234], ["Hf", 0.4486, 0.0033, 0.6424], ["O", 0.9962, 0.6045, 0.8498], ["O", 0.7464, 0.7896, 0.043], ["O", 0.3018, 0.5281, 0.5677], ["O", 0.3892, 0.78, 0.955], ["Ga", 0.9598, 0.752, 0.4576], ["O", 0.1092, 0.2201, 0.718], ["O", 0.5128, 0.3497, 0.9135], ["O", 0.5998, 0.4509, 0.731], ["O", 0.8508, 0.0024, 0.0539], ["Hf", 0.7154, 0.3626, 0.8413], ["Hf", 0.934, 0.5325, 0.7041], ["O", 0.0153, 0.6593, 0.5801], ["O", 0.8941, 0.0521, 0.6036], ["Hf", 0.5706, 0.7836, 0.9924], ["O", 0.5269, 0.6197, 0.071], ["O", 0.1162, 0.0784, 0.13], ["O", 0.6064, 0.7098, 0.5619], ["O", 0.3282, 0.9558, 0.0933], ["Ga", 0.4229, 0.2201, 0.8333], ["Ga", 0.063, 0.2483, 0.1127], ["O", 0.4633, 0.6238, 0.704], ["Ga", 0.1921, 0.8981, 0.5233], ["O", 0.3275, 0.0856, 0.7584], ["O", 0.5569, 0.8415, 0.166], ["Hf", 0.8376, 0.687, 0.917], ["O", 0.9825, 0.6899, 0.3154], ["O", 0.1807, 0.9828, 0.8998], ["O", 0.8382, 0.8482, 0.5232], ["O", 0.3718, 0.7157, 0.2098], ["O", 0.7488, 0.1053, 0.4233], ["O", 0.7169, 0.4077, 0.0084], ["O", 0.0134, 0.1135, 0.3704], ["O", 0.7856, 0.5338, 0.8297], ["Hf", 0.2215, 0.3604, 0.6043], ["Hf", 0.6973, 0.1934, 0.2744], ["Hf", 0.9378, 0.1991, 0.7005], ["Hf", 0.2327, 0.3882, 0.262], ["O", 0.5435, 0.1195, 0.7597], ["O", 0.3806, 0.3406, 0.3892], ["Ga", 0.6586, 0.1236, 0.559], ["Hf", 0.5339, 0.4108, 0.345], ["O", 0.8813, 0.9411, 0.2955], ["Ga", 0.8277, 0.1647, 0.0361], ["O", 0.3621, 0.5557, 0.9026], ["Ga", 0.0371, 0.2727, 0.3971], ["O", 0.834, 0.7176, 0.7232], ["O", 0.0476, 0.8935, 0.4439], ["O", 0.3821, 0.142, 0.9734], ["Ga", 0.6761, 0.8325, 0.4831], ["Hf", 0.563, 0.435, 0.0792], ["O", 0.1122, 0.9363, 0.6621], ["Hf", 0.6674, 0.6184, 0.702], ["O", 0.0992, 0.4698, 0.6723], ["O", 0.2109, 0.7027, 0.758], ["O", 0.4693, 0.8017, 0.3968], ["O", 0.22, 0.2959, 0.0929], ["O", 0.6142, 0.9599, 0.5718], ["O", 0.9823, 0.1924, 0.9871], ["O", 0.3297, 0.9895, 0.5125], ["Hf", 0.0466, 0.6735, 0.1569], ["O", 0.4066, 0.8671, 0.746], ["O", 0.9746, 0.83, 0.8825], ["O", 0.2575, 0.7477, 0.5277], ["Hf", 0.552, 0.6818, 0.2621], ["Hf", 0.324, 0.6084, 0.0782], ["Ga", 0.7797, 0.3564, 0.5402], ["O", 0.2322, 0.1993, 0.5377], ["O", 0.5505, 0.9556, 0.9407], ["O", 0.3575, 0.3388, 0.7336], ["Hf", 0.9002, 0.9014, 0.7119], ["O", 0.1806, 0.5481, 0.1863], ["O", 0.4828, 0.5721, 0.3984], ["O", 0.829, 0.2354, 0.1793], ["O", 0.6959, 0.7821, 0.3267], ["Hf", 0.2994, 0.1309, 0.136]]}, "structure_after_r2scan": {"lattice_angstrom": [[11.45, -0.071, 0.035], [-0.071, 11.209, 0.143], [0.035, 0.143, 11.325]], "sites_fractional": [["O", 0.9635, 0.0517, 0.8124], ["O", 0.6644, 0.0511, 0.1879], ["O", 0.7527, 0.9452, 0.7856], ["Hf", 0.7476, 0.9013, 0.1843], ["Ga", 0.3642, 0.7065, 0.8092], ["O", 0.1542, 0.3799, 0.433], ["O", 0.3863, 0.4546, 0.1639], ["Hf", 0.358, 0.9635, 0.9175], ["Ga", 0.4449, 0.466, 0.7958], ["O", 0.0476, 0.3397, 0.2402], ["Ga", 0.6542, 0.0489, 0.8519], ["O", 0.915, 0.6251, 0.0667], ["O", 0.7896, 0.5147, 0.5923], ["Ga", 0.1677, 0.0684, 0.7402], ["Ga", 0.1014, 0.7183, 0.8761], ["Ga", 0.1722, 0.6224, 0.6151], ["Hf", 0.0187, 0.9916, 0.9809], ["O", 0.1714, 0.6941, 0.0172], ["Hf", 0.4207, 0.6708, 0.5284], ["O", 0.04, 0.8578, 0.1242], ["O", 0.7304, 0.1831, 0.9101], ["O", 0.237, 0.198, 0.2913], ["Hf", 0.3852, 0.8915, 0.2585], ["Hf", 0.0628, 0.9621, 0.2678], ["O", 0.7378, 0.2345, 0.6473], ["O", 0.6822, 0.3327, 0.4183], ["O", 0.5073, 0.1577, 0.513], ["Ga", 0.8929, 0.0164, 0.4435], ["O", 0.6233, 0.5189, 0.2376], ["O", 0.5642, 0.2986, 0.2099], ["O", 0.8831, 0.3526, 0.7693], ["O", 0.4168, 0.0716, 0.2654], ["O", 0.9335, 0.2983, 0.5247], ["O", 0.6441, 0.7006, 0.8587], ["O", 0.2234, 0.9124, 0.3141], ["Hf", 0.3552, 0.1597, 0.4199], ["Hf", 0.4496, 0.0055, 0.6411], ["O", 0.9934, 0.6023, 0.8528], ["O", 0.7443, 0.7893, 0.0431], ["O", 0.3007, 0.527, 0.5686], ["O", 0.3887, 0.7783, 0.9563], ["Ga", 0.9579, 0.7514, 0.4593], ["O", 0.1073, 0.222, 0.7119], ["O", 0.5128, 0.349, 0.9142], ["O", 0.6005, 0.4516, 0.7313], ["O", 0.8537, 0.0012, 0.0548], ["Hf", 0.7122, 0.3635, 0.8459], ["Hf", 0.9346, 0.5311, 0.7073], ["O", 0.0158, 0.6616, 0.5838], ["O", 0.8965, 0.0529, 0.6011], ["Hf", 0.5711, 0.7844, 0.9913], ["O", 0.5254, 0.6209, 0.0722], ["O", 0.1159, 0.0789, 0.1289], ["O", 0.6045, 0.7114, 0.5636], ["O", 0.3225, 0.9532, 0.0933], ["Ga", 0.4246, 0.2209, 0.8315], ["Ga", 0.0656, 0.2498, 0.1103], ["O", 0.4615, 0.6233, 0.7065], ["Ga", 0.1926, 0.898, 0.5217], ["O", 0.3315, 0.0861, 0.7578], ["O", 0.5572, 0.8432, 0.1644], ["Hf", 0.8363, 0.6849, 0.9207], ["O", 0.9834, 0.6898, 0.318], ["O", 0.1791, 0.9869, 0.8961], ["O", 0.8369, 0.8488, 0.5226], ["O", 0.3726, 0.7137, 0.2107], ["O", 0.7503, 0.1014, 0.4193], ["O", 0.7101, 0.4088, 0.0116], ["O", 0.0121, 0.1139, 0.3683], ["O", 0.7855, 0.5327, 0.8319], ["Hf", 0.2203, 0.3574, 0.6062], ["Hf", 0.6984, 0.1941, 0.2717], ["Hf", 0.9353, 0.1986, 0.7002], ["Hf", 0.2349, 0.3871, 0.2605], ["O", 0.5448, 0.1253, 0.7556], ["O", 0.3808, 0.3414, 0.3828], ["Ga", 0.6612, 0.1252, 0.5542], ["Hf", 0.5393, 0.4082, 0.3534], ["O", 0.8817, 0.9385, 0.2941], ["Ga", 0.8301, 0.1643, 0.0357], ["O", 0.3624, 0.5542, 0.9053], ["Ga", 0.0326, 0.2749, 0.3939], ["O", 0.834, 0.7198, 0.7258], ["O", 0.0472, 0.8932, 0.4455], ["O", 0.3804, 0.1419, 0.9724], ["Ga", 0.6763, 0.8351, 0.4835], ["Hf", 0.5567, 0.4354, 0.0811], ["O", 0.1153, 0.9396, 0.66], ["Hf", 0.6696, 0.6209, 0.7037], ["O", 0.0978, 0.469, 0.673], ["O", 0.2098, 0.6993, 0.7601], ["O", 0.4676, 0.8003, 0.3957], ["O", 0.2216, 0.2975, 0.0921], ["O", 0.6134, 0.9604, 0.5723], ["O", 0.984, 0.1937, 0.9866], ["O", 0.3345, 0.9861, 0.5104], ["Hf", 0.0458, 0.6715, 0.1591], ["O", 0.4049, 0.8667, 0.745], ["O", 0.9737, 0.8295, 0.8836], ["O", 0.2577, 0.7474, 0.5289], ["Hf", 0.5497, 0.6821, 0.2637], ["Hf", 0.3224, 0.6106, 0.0775], ["Ga", 0.7837, 0.3606, 0.541], ["O", 0.2507, 0.1955, 0.549], ["O", 0.5457, 0.9572, 0.9361], ["O", 0.3569, 0.3413, 0.7351], ["Hf", 0.8973, 0.9025, 0.7132], ["O", 0.1813, 0.5502, 0.191], ["O", 0.4859, 0.5686, 0.4053], ["O", 0.8295, 0.2375, 0.1764], ["O", 0.6931, 0.7821, 0.3289], ["Hf", 0.2983, 0.1302, 0.1348]]}, "run_times": ["r²SCAN and HSE06 on the channel in our DFT code, 2 runs (3 to 12 atoms): 22 to 28 s each on 16 vCPUs (AMD EPYC, Intel Xeon).", "melt, quench and vibrations of the glass with PET-MAD, 6 runs (112 atoms): 1,640 to 2,486 s each on 4 vCPUs (AMD EPYC).", "r²SCAN relaxation of the glass in our DFT code, 6 runs (112 atoms): 163 to 326 s each on 16 vCPUs (AMD EPYC, Intel Xeon).", "levels of the glass in our DFT code, once with HSE06 and twice with dielectric-dependent PBE0, 6 runs (112 atoms): 487 to 642 s each on 16 vCPUs (AMD EPYC).", "melt and quench of the film with PET-MAD, 16 runs (124 atoms): 1,944 to 6,190 s each on 4 vCPUs (AMD EPYC).", "relaxation of the sheet on the film with PET-MAD and D3, 16 runs (160 atoms): 396 to 737 s each on 4 vCPUs (AMD EPYC, Intel Xeon).", "r²SCAN+rVV10 relaxation of the stack in our DFT code, 16 runs (160 atoms): 82 to 145 s each on 16 vCPUs (AMD EPYC, Intel Xeon)."]}